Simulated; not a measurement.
{"material": "amorphous SiO₂/largely crystalline HfO₂ with an oxide layer of 75% Ho and 25% Nb", "family": "dipole layers between amorphous silica and largely crystalline hafnia", "design": {"dopant": "Nb", "codopant": "Ho", "share": 75}, "added_cations_1e14_per_cm2": {"Ho": 5.44, "Nb": 1.81}, "method": "Learned potentials made this structure. NEP89 quenched the two films, and PET-MAD relaxed them, and then, with every mass set to 25 u, melted the middle of the stack at 5000 K, held it at 3200 K for 4.5 ps, cooled it to 1400 K in 9 ps and then to 100 K, and relaxed it. r²SCAN in our DFT code at 500 eV (PAW, Γ point, dipole correction) then relaxed it for up to 12 steps, towards 0.12 eV/Å. Atoms tagged 0 stayed where the potentials put them, and those tagged 2 moved as one body. The undoped stacks' and crystalline oxides' values were calculated beforehand in our DFT code, with the same PAW files. A threshold shift is the vacuum step of a blank, which is the same stack with a layer of HfO₂, less this stack's. The learned potential is poor for open 4f shells, so it melted Y in place of Ho, and only the DFT relaxation tells the two apart. There Ho is trivalent, with its 4f electrons held in the core, so their levels are left out of the gap.", "check_against_measurements": "This method missed its check: for six elements, differences between mean shifts were 0.32 V off, where 0.25 was allowed and predicting no change gives 0.44. That supports a large change's direction, and not its size. The other quantities are unchecked. No measured shift was compared for Ho. No measured shift was compared for Nb.", "limits": "There is no silicon channel, gate metal or fixed charge, and the layer was put at the interface by hand. The potentials have no explicit long-range electrostatics. PET-MAD's energies favour large dipoles more than r²SCAN's do, so it probably exaggerates differences between layers. The slab's free faces can set its gap. The melt's height is fixed by an assumed volume for each oxide, which the added thickness mostly repeats.", "note": "This is one small glass. Its step scatters from glass to glass by 0.6 to 1.2 V, depending on the layer, so only the mean of many is a prediction. A state's shares are as our DFT code divides it among the atoms, and another division would give other shares.", "caution": "Some of these results are doubtful; see the notes after them.", "zero_of_the_shifts": "The blank only adds HfO₂ to HfO₂, which should shift nothing, yet its vacuum step lies 0.26 ± 0.05 V from that of the stack with no layer, for an unknown cause. So the zero of these shifts is unsure by about that much, and those from the blank were mostly more negative than the measured ones.", "threshold_shift_of_all_cells_V": {"mean": -0.393, "standard_error": 0.077, "cells": 127, "mean_from_the_stack_with_no_layer": -0.137}, "r2SCAN": {"vacuum_step_hafnia_less_silica_eV": -1.385, "slab_gap_eV": 3.39, "highest_filled_state_shares": {"Si": 0.01, "O": 0.94, "Hf": 0.01, "Nb": 0.0, "Ho": 0.03}, "lowest_empty_state_shares": {"Si": 0.03, "O": 0.35, "Hf": 0.0, "Nb": 0.61, "Ho": 0.01}, "threshold_shift_V": -1.017, "largest_force_left_eV_per_angstrom": 0.118, "dopants": {"Ho": {"effective_coordination_number": 5.71, "oxygen_bond_angstrom": 2.284, "share_of_its_oxygens_on_Si": 0.42, "share_of_its_oxygens_on_Hf": 0.5}, "Nb": {"effective_coordination_number": 3.93, "oxygen_bond_angstrom": 1.87, "share_of_its_oxygens_on_Si": 0.44, "share_of_its_oxygens_on_Hf": 0.22}}, "Si_O_Si_bridges": 42, "oxygens_on_one_Si": 12, "O_O_bonds": 0}, "structure_from_the_learned_potentials": {"cell_angstrom": [10.5, 10.5, 29.0], "elements": "Si O O O O O Si Si Si O O Si O O O O Si O Si O O Si Si O O O Si O O Si O O Si Si O Si O Si O O Si Si Si O O O O O Si O O O O O O O O O Si O O O Si O Si O Si O O O Si O Hf Hf Hf O O O O O O O O O O O O Hf Hf Hf O O Hf Hf Hf O Hf Hf O Hf Hf O O O O O Hf O O O Hf Hf O Hf O O O Hf O Hf O O O O O O O O Hf O O O O O O Hf Hf Hf O Hf O O O O O Nb O O Ho Ho Ho O O O O Ho Nb O O Ho Ho O O O O O", "tags": "1110001011101001010110000001010001111000110010010101001010110110100101012222112221122111111211222121212111221111211122122111122222122121222111221111111111111111111111", "positions_angstrom": [[8.194, 5.958, 10.981], [8.933, 5.235, 9.707], [4.059, 0.202, 9.235], [1.648, 9.165, 5.426], [3.771, 7.743, 5.048], [7.476, 1.032, 5.689], [1.076, 2.438, 12.75], [8.667, 5.42, 8.102], [5.907, 9.452, 12.639], [10.361, 1.245, 12.388], [5.157, 9.303, 11.197], [5.131, 8.196, 5.835], [7.416, 8.675, 12.749], [7.151, 5.95, 7.982], [3.136, 3.356, 6.991], [8.371, 7.574, 10.612], [9.757, 3.975, 6.08], [8.767, 5.884, 12.488], [4.71, 3.02, 6.963], [5.124, 0.524, 16.61], [4.121, 4.339, 10.88], [0.182, 9.459, 6.042], [2.316, 7.725, 5.744], [6.136, 0.165, 7.711], [9.752, 8.157, 5.704], [8.655, 4.036, 7.268], [6.038, 0.501, 6.151], [2.473, 9.718, 11.043], [9.465, 2.635, 5.274], [2.483, 4.518, 10.798], [4.958, 1.707, 6.025], [1.26, 6.576, 5.325], [10.224, 6.617, 5.889], [3.876, 9.431, 10.231], [2.074, 1.194, 13.169], [5.428, 4.665, 11.804], [6.24, 0.565, 12.767], [5.891, 5.716, 6.993], [1.317, 1.88, 8.293], [0.708, 3.971, 6.797], [5.382, 1.123, 8.881], [4.74, 7.396, 16.934], [0.189, 0.71, 8.451], [9.818, 6.382, 7.461], [9.049, 7.686, 15.136], [0.458, 9.828, 7.618], [9.933, 0.17, 5.326], [5.927, 3.16, 12.252], [9.016, 1.282, 6.042], [1.682, 3.223, 11.488], [6.062, 6.858, 5.819], [10.36, 0.728, 10.01], [9.345, 1.273, 7.663], [4.539, 5.926, 7.885], [3.644, 7.926, 9.648], [2.402, 7.455, 7.354], [8.343, 10.213, 11.027], [9.585, 5.311, 5.151], [9.265, 1.026, 11.173], [2.207, 5.866, 11.632], [4.741, 8.423, 7.406], [4.884, 8.628, 18.005], [8.661, 8.76, 11.654], [5.104, 2.772, 8.507], [6.588, 1.796, 11.722], [5.697, 9.625, 5.328], [1.774, 3.389, 7.862], [2.018, 4.321, 9.206], [5.662, 4.224, 6.393], [6.146, 3.055, 15.54], [3.788, 7.325, 8.161], [6.164, 1.289, 10.257], [4.373, 4.44, 23.512], [7.873, 9.693, 23.53], [6.122, 1.776, 22.416], [7.873, 0.661, 22.138], [2.876, 7.24, 20.299], [5.88, 7.253, 20.278], [6.124, 8.399, 23.9], [4.374, 3.188, 21.928], [7.876, 8.442, 21.945], [5.112, 8.512, 13.656], [6.237, 1.878, 20.296], [6.12, 5.588, 23.945], [6.119, 0.342, 23.952], [2.063, 8.928, 13.689], [7.816, 1.981, 18.211], [4.515, 5.755, 19.779], [4.382, 9.076, 19.922], [4.323, 2.478, 16.215], [5.01, 2.705, 18.011], [4.373, 0.66, 22.13], [9.38, 8.665, 16.804], [1.048, 3.567, 19.826], [4.372, 9.695, 23.527], [0.872, 0.662, 22.131], [0.872, 4.442, 23.518], [9.635, 5.75, 18.352], [4.375, 8.44, 21.944], [6.208, 0.638, 18.314], [7.871, 4.44, 23.516], [7.976, 9.93, 17.899], [2.623, 0.345, 23.948], [9.46, 1.872, 20.299], [2.646, 1.299, 16.041], [3.121, 4.293, 19.776], [2.624, 7.03, 22.425], [9.619, 3.148, 23.891], [2.374, 9.4, 19.062], [8.317, 7.389, 18.092], [4.304, 2.591, 19.864], [0.95, 8.179, 19.71], [9.626, 8.401, 23.901], [8.019, 8.565, 19.713], [0.552, 2.404, 18.245], [4.25, 6.101, 17.83], [7.873, 5.916, 22.132], [9.622, 1.779, 22.42], [9.863, 9.612, 19.596], [9.624, 7.032, 22.426], [2.624, 5.589, 23.945], [1.093, 5.395, 18.861], [10.409, 5.043, 16.52], [9.63, 7.144, 20.273], [2.445, 1.983, 20.363], [2.624, 3.149, 23.883], [0.868, 3.188, 21.934], [9.624, 0.344, 23.952], [2.623, 1.778, 22.414], [7.872, 3.189, 21.93], [2.845, 3.89, 16.284], [9.622, 5.589, 23.946], [0.874, 5.913, 22.132], [8.017, 5.027, 14.963], [0.873, 8.439, 21.944], [7.75, 3.369, 19.773], [0.873, 9.695, 23.526], [6.123, 7.031, 22.424], [6.122, 3.147, 23.885], [9.607, 0.897, 18.49], [9.535, 4.396, 19.892], [6.364, 9.747, 19.901], [4.374, 5.914, 22.127], [2.623, 8.401, 23.898], [10.458, 10.39, 16.884], [1.35, 9.998, 12.509], [8.185, 2.178, 11.472], [0.41, 7.626, 17.745], [2.065, 5.906, 16.781], [0.92, 2.671, 16.068], [3.203, 6.921, 13.351], [4.306, 0.496, 19.173], [6.637, 5.426, 10.987], [9.14, 2.484, 15.873], [5.922, 4.393, 19.956], [6.928, 6.867, 14.194], [7.799, 3.659, 16.181], [3.365, 7.819, 16.146], [7.935, 4.546, 17.914], [3.138, 9.977, 17.031], [10.135, 5.655, 14.296], [0.57, 3.401, 13.91], [5.996, 7.068, 16.049], [1.69, 6.188, 14.628], [10.185, 8.951, 12.22], [5.107, 5.627, 13.087]]}, "structure_after_r2SCAN": {"cell_angstrom": [10.5, 10.5, 29.0], "elements": "Si O O O O O Si Si Si O O Si O O O O Si O Si O O Si Si O O O Si O O Si O O Si Si O Si O Si O O Si Si Si O O O O O Si O O O O O O O O O Si O O O Si O Si O Si O O O Si O Hf Hf Hf O O O O O O O O O O O O Hf Hf Hf O O Hf Hf Hf O Hf Hf O Hf Hf O O O O O Hf O O O Hf Hf O Hf O O O Hf O Hf O O O O O O O O Hf O O O O O O Hf Hf Hf O Hf O O O O O Nb O O Ho Ho Ho O O O O Ho Nb O O Ho Ho O O O O O", "tags": "1110001011101001010110000001010001111000110010010101001010110110100101012222112221122111111211222121212111221111211122122111122222122121222111221111111111111111111111", "positions_angstrom": [[8.184, 5.71, 10.962], [8.945, 5.076, 9.668], [4.117, 0.154, 9.352], [1.648, 9.165, 5.426], [3.771, 7.743, 5.048], [7.476, 1.032, 5.689], [1.169, 2.085, 12.707], [8.667, 5.42, 8.102], [5.971, 9.17, 12.671], [10.48, 0.879, 12.377], [5.288, 9.098, 11.182], [5.131, 8.196, 5.835], [7.486, 8.404, 12.807], [7.151, 5.95, 7.982], [3.136, 3.356, 6.991], [8.39, 7.327, 10.662], [9.757, 3.975, 6.08], [8.746, 5.509, 12.448], [4.71, 3.02, 6.963], [5.075, -0.307, 16.388], [4.132, 4.084, 10.841], [0.182, 9.459, 6.042], [2.316, 7.725, 5.744], [6.136, 0.165, 7.711], [9.752, 8.157, 5.704], [8.655, 4.036, 7.268], [6.038, 0.501, 6.151], [2.59, 9.562, 11.184], [9.465, 2.635, 5.274], [2.5, 4.277, 10.833], [4.958, 1.707, 6.025], [1.26, 6.576, 5.325], [10.224, 6.617, 5.889], [3.964, 9.333, 10.301], [2.139, 0.887, 13.293], [5.424, 4.403, 11.771], [6.282, 0.306, 12.768], [5.891, 5.716, 6.993], [1.317, 1.88, 8.293], [0.708, 3.971, 6.797], [5.405, 1.105, 8.907], [4.751, 6.537, 16.74], [0.189, 0.71, 8.451], [9.818, 6.382, 7.461], [8.998, 6.961, 14.986], [0.458, 9.828, 7.618], [9.933, 0.17, 5.326], [5.956, 2.925, 12.251], [9.016, 1.282, 6.042], [1.785, 2.885, 11.462], [6.062, 6.858, 5.819], [10.34, 0.664, 9.987], [9.345, 1.273, 7.663], [4.539, 5.926, 7.885], [3.644, 7.876, 9.652], [2.402, 7.455, 7.354], [8.443, 9.932, 11.047], [9.585, 5.311, 5.151], [9.317, 0.764, 11.218], [2.212, 5.555, 11.747], [4.741, 8.423, 7.406], [4.88, 7.78, 17.79], [8.727, 8.491, 11.715], [5.104, 2.772, 8.507], [6.644, 1.562, 11.764], [5.697, 9.625, 5.328], [1.774, 3.389, 7.862], [1.994, 4.244, 9.248], [5.662, 4.224, 6.393], [6.051, 2.28, 15.329], [3.788, 7.325, 8.161], [6.287, 1.205, 10.231], [4.3, 3.469, 23.29], [7.8, 8.721, 23.309], [6.049, 0.804, 22.194], [7.8, -0.311, 21.916], [2.816, 6.263, 20.089], [5.786, 6.321, 20.051], [6.051, 7.427, 23.678], [4.301, 2.216, 21.706], [7.803, 7.471, 21.723], [5.15, 8.206, 13.638], [6.16, 0.936, 20.06], [6.047, 4.616, 23.723], [6.046, -0.63, 23.73], [2.123, 8.582, 13.815], [7.761, 1.068, 17.996], [4.442, 4.804, 19.56], [4.346, 8.138, 19.72], [4.232, 1.654, 16.024], [4.914, 1.86, 17.806], [4.3, -0.312, 21.908], [9.372, 7.824, 16.683], [0.974, 2.658, 19.629], [4.299, 8.723, 23.305], [0.799, -0.31, 21.909], [0.799, 3.47, 23.296], [9.55, 4.842, 18.178], [4.302, 7.468, 21.722], [6.168, -0.289, 18.094], [7.798, 3.468, 23.294], [7.917, 9.031, 17.711], [2.549, -0.627, 23.726], [9.416, 0.917, 20.095], [2.54, 0.497, 16.038], [3.049, 3.343, 19.528], [2.551, 6.059, 22.203], [9.546, 2.177, 23.669], [2.345, 8.423, 18.851], [8.267, 6.489, 17.9], [4.214, 1.624, 19.636], [0.923, 7.201, 19.498], [9.552, 7.429, 23.679], [7.97, 7.647, 19.515], [0.43, 1.579, 18.017], [4.204, 5.256, 17.619], [7.8, 4.944, 21.91], [9.549, 0.807, 22.198], [9.82, 8.659, 19.33], [9.551, 6.06, 22.204], [2.551, 4.617, 23.724], [1.013, 4.529, 18.716], [10.366, 4.21, 16.356], [9.56, 6.208, 20.065], [2.35, 1.028, 20.134], [2.551, 2.177, 23.661], [0.795, 2.217, 21.712], [9.551, -0.628, 23.73], [2.55, 0.806, 22.192], [7.799, 2.217, 21.709], [2.759, 3.099, 16.056], [9.549, 4.617, 23.724], [0.801, 4.942, 21.91], [7.935, 4.344, 14.761], [0.8, 7.467, 21.722], [7.661, 2.449, 19.551], [0.8, 8.724, 23.305], [6.05, 6.059, 22.202], [6.048, 2.175, 23.663], [9.548, 0.014, 18.294], [9.452, 3.458, 19.698], [6.308, 8.828, 19.712], [4.301, 4.942, 21.905], [2.55, 7.429, 23.676], [10.407, 9.544, 16.692], [1.421, 9.665, 12.625], [8.26, 1.898, 11.627], [0.385, 6.715, 17.549], [2.005, 5.078, 16.635], [0.841, 1.919, 15.889], [3.18, 6.539, 13.53], [4.236, -0.436, 18.912], [6.621, 5.198, 10.959], [9.06, 1.74, 15.572], [5.867, 3.472, 19.77], [6.974, 6.354, 14.047], [7.714, 2.91, 15.897], [3.417, 6.977, 15.894], [7.856, 3.648, 17.705], [3.135, 9.148, 16.866], [10.081, 5.018, 14.211], [0.549, 2.987, 13.844], [6.03, 6.25, 15.885], [1.572, 5.664, 14.601], [10.262, 8.636, 12.272], [5.086, 5.33, 13.061]]}, "notes_on_the_results": {"known_limit": "Where our DFT code holds a lanthanide's 4f shell in the core, it uses pslibrary's PAW files with an added f projector. That projector was set by agreement with VASP, so a repeat in VASP isn't wholly independent. "}, "run_times": ["melt and quench of 2 cells with the learned potential PET-MAD, 64 runs (166 atoms): 2,017 to 4,886 s each on 4 vCPUs (AMD EPYC, Intel Xeon).", "r²SCAN relaxation in our DFT code, 128 runs (166 atoms): 128 to 1,450 s each on 16 vCPUs (AMD EPYC, Intel Xeon).", "HSE06 single point in our DFT code, 4 runs (166 atoms): 413 to 630 s each on 16 vCPUs (AMD EPYC)."]}